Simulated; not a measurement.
{"formula": "La2RhPt3Ge4", "space_group": "P-4m2", "property": "magnetic moments under pressure", "method": {"name": "r²SCAN, from cells of slightly less and more volume with the shape and atoms relaxed, at 0 K", "program": "dft", "known_error": "In our tests of r²SCAN on three strongly magnetic metals, the net moment's fall with pressure was within 12% of the measured one in two of them, but three times too small in YFe₂, and in 29 crystals whose d ln m/d ln V was 1 or more, another meta-GGA found no magnetic order in half, and typically differed by a factor of two in the rest."}, "notes": ["The values leave out spin–orbit coupling.", "The remaining notes are on the crystal's structure and ground state.", "The magnetic orders were compared without spin–orbit coupling, which is strong on Rh, and can change which is lowest."], "caution": "Some of these results are doubtful; see the notes after them.", "values": {"log_moment_slope_with_log_volume": 2.55, "hydrostatic_bulk_modulus_GPa": 138}, "structure": {"cell": {"a": 4.349, "c": 10.163}, "sites": [["La", "2g", 0, 0.5, 0.2549], ["Rh", "1a", 0, 0, 0], ["Pt", "1b", 0.5, 0.5, 0], ["Pt", "2g", 0, 0.5, 0.6252], ["Ge", "1c", 0.5, 0.5, 0.5], ["Ge", "1d", 0, 0, 0.5], ["Ge", "2g", 0, 0.5, 0.872]], "relaxed_in": "r²SCAN", "starting_structure": "a calculated one from the Alexandria database"}, "ground_state": {"method": "r²SCAN", "program": "dft", "energy_above_hull_meV_per_atom": 13, "magnetic_order": "ferromagnetic", "kind_of_order_is_decided_in_this_method": false}, "notes_on_the_results": {"notes": ["With 2% less and more volume (steps of 0.02 in ln V), and the shape and atoms relaxed, in the same magnetic order, the pressure changes by +2.89 and −2.63 GPa, which is a bulk modulus of 138 GPa. Each 1% of volume changes a by 0.36% and c by 0.28%.", "The integral of the spin density's size, which is 0.06 μB per atom, changes by −5.96% when squeezed and by +4.24% when stretched, so d ln m/d ln V is 2.55. The net moment changes by −0.035 and +0.025 μB per formula unit.", "Its elastic constants didn't settle whether the structure is mechanically stable, and these results are for it with its symmetry kept.", "The remaining notes are on the crystal's structure and ground state.", "The magnetic order is undecided, since the lowest states are too close to rank with confidence. DFT often gives a metal weak moments that the real one lacks, so this one's may not be real.", "Spin–orbit coupling takes the ground state's largest spin moment from 0.37 to 0.10 μB."]}, "run_times": {"this_property": ["r²SCAN relaxation in a fixed cell, 5 runs (10 atoms, 486 k-points, spin-polarised): from 36 s to 61 s (both of those: 3 steps) on 16 vCPUs (AMD EPYC), summing to 4.2 min."]}}